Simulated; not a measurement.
{"formula": "TaWB", "space_group": "Cmcm", "property": "electric field gradients and quadrupole couplings", "method": {"name": "r²SCAN", "program": "dft", "known_error": "In our tests on 74 crystals, 83 quadrupole couplings of various elements lay typically 10% from the measured ones, and within 25% four times in five, though small ones can be far off."}, "notes": ["The gradients are for atoms at rest. Vzz is the tensor's principal value of largest size. A coupling is the size of eQVzz/h, for the isotope's tabulated quadrupole moment Q (Stone, IAEA, INDC(NDS)-0833, 2021).", "Spin–orbit coupling is left out, which can move the gradients at and beside Ta and W. In our tests it moved some heavy elements' by next to nothing, and Bi's in Bi₂Se₃ by over half.", "We haven't compared a gradient at W with measurement, so the known error doesn't cover it."], "caution": "Some of these results are doubtful; see the notes after them.", "structure": {"cell": {"a": 3.253, "b": 14.91, "c": 3.17}, "sites": [["Ta", "4c", 0, 0.0858, 0.25], ["W", "4c", 0, 0.2997, 0.25], ["B", "4c", 0, 0.4649, 0.25]], "relaxed_in": "r²SCAN", "starting_structure": "a calculated one from the Alexandria database"}, "values": {"sites": {"Ta": {"Vzz_1e21_V_per_m2": 5.24, "asymmetry": 0.56, "isotope": "181Ta", "quadrupole_coupling_size_MHz": 402, "highest_NQR_line_MHz": 83.3}, "W": {"Vzz_1e21_V_per_m2": 3.56, "asymmetry": 0.38}, "B": {"Vzz_1e21_V_per_m2": 0.36, "asymmetry": 0.79, "Vzz_axis": "along c", "isotope": "11B", "quadrupole_coupling_size_MHz": 0.358, "highest_NQR_line_MHz": 0.197}}}, "ground_state": {"method": "r²SCAN", "program": "dft", "energy_above_hull_meV_per_atom": 21, "magnetic_order": "none"}, "notes_on_the_results": {"notes": ["By Löwdin's projections, B's p orbital along the axis of Vzz holds 0.83 electrons, and the two across it 0.94 each on average. These counts move charge from anions to cations, so they compare only between sites with like neighbours, and to about 0.03 electron. In our tests an imbalance of under 0.2 electron followed the gradient poorly.", "At Ta and W, a coarser mesh of k-points may change the gradient by up to a quarter, or by 0.04 × 10²¹ V/m² where it is small.", "The remaining notes are on the crystal's structure and ground state.", "Spin–orbit coupling takes the ground state's density of states at the Fermi level from 0.29 to 0.23 per eV per atom."]}, "run_times": {"this_property": ["r²SCAN single point with electric field gradients (6 atoms, 5,440 k-points): 11 s on 16 vCPUs (AMD EPYC).", "r²SCAN single point with electric field gradients (6 atoms, 2,520 k-points): 19 s on 4 vCPUs (AMD EPYC).", "r²SCAN single point (6 atoms, 1,200 k-points): 18 s on 4 vCPUs (AMD EPYC).", "Together these used 5.4 vCPU-minutes."]}}